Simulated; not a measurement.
{"formula": "Fe3Al", "space_group": "Fm-3m", "property": "the elastic constants, and the bulk, shear and Young's moduli", "method": {"name": "small strains, starting from the crystal as relaxed in PBE+D3", "program": "our DFT code", "run_in": "PBE+D3", "as_run": ["Our DFT code strained the relaxed crystal, in PBE+D3."], "in_general": "The cell is strained slightly along each independent direction, its atoms are relaxed, and the elastic constants are read from the stresses, in the ground state's own method and magnetic order. The moduli are Hill's means for a dense polycrystal at 0 K. They say how a perfect crystal gives at first, and nothing of when it yields or breaks. Our DFT code, VASP or ABINIT gives the forces and stresses, and our own scripts fit the constants to them. Outside our DFT code they also relax the atoms, and they correct VASP's stress for its cutoff."}, "notes": ["Our DFT code strained the relaxed crystal, in PBE+D3."], "caution": "Some of these results are doubtful; see the notes after them.", "values": {"bulk_modulus_in_GPa": 189, "shear_modulus_in_GPa": 85, "Young's_modulus_in_GPa": 221}, "structure": {"cell": {"a": 5.683}, "sites": [["Fe", "4a", 0, 0, 0], ["Fe", "8c", 0.25, 0.25, 0.25], ["Al", "4b", 0.5, 0.5, 0.5]], "relaxed_in": "PBE+D3", "starting_structure": "a calculated one from the Materials Project"}, "notes_on_the_results": {"notes": ["Elastic constants in GPa (atoms relaxed under strains of about 2%): C₁₁ = 233, C₁₂ = 167, C₄₄ = 156.", "A polycrystal, by Hill's mean: bulk modulus 189 GPa, shear modulus 84.6 GPa, Young's modulus 221 GPa, Poisson's ratio 0.31. The crystal is so anisotropic that the mean is only a rough guide, since Reuss's and Voigt's bounds put the shear modulus between 62.4 and 107 GPa."]}, "run_times": {"this_calculation": ["Our DFT code, PBE+D3 relaxation in a fixed cell for the elastic constants, 3 runs (4 atoms, 18×18×18 k-mesh, spin-polarised): from 8 s (1 step) to 39 s (3 steps) on 16 vCPUs, summing to 73 s."]}}